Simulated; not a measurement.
{"formula": "ZrTa2N", "space_group": "P4/nmm", "property": "electron–phonon coupling and superconductivity", "method": {"name": "Harmonic phonons and their coupling to the electrons by linear response in PBEsol, with spin–orbit coupling, and then the isotropic Eliashberg equations, with an assumed μ* of 0.13, the conventional value (arXiv:cond-mat/9604124), which we take at the phonons' root mean square energy", "program": "dft", "known_error": "In our tests on 11 heavy superconductors it gave 0.4 to 3.4 times the measured transition temperatures, and typically 0.8 times."}, "notes": ["The mesh of phonons stands for a supercell 11 Å wide. The electrons' smearing of 0.4 eV, with which the phonons were calculated, can hide a weak charge-density wave. For the sums over the Fermi surface, the phonons and their coupling were interpolated onto a much denser mesh.", "Our own script gets the gap at 0 K, which is Δ and not 2Δ, from the isotropic transition by Mitrović's fit, the coherence length from that gap, and the penetration depth from λ and the plasma energy, as means over directions for a crystal without defects.", "It's in PBEsol since we don't run r²SCAN's linear response with spin–orbit coupling."], "caution": "Some of these results are doubtful; see the notes after them.", "structure": {"origin_choice": 2, "cell": {"a": 3.323, "c": 11.156}, "sites": [["Zr", "2c", 0.25, 0.25, 0.0991], ["Ta", "2c", 0.25, 0.25, 0.4263], ["Ta", "2c", 0.25, 0.25, 0.7122], ["N", "2c", 0.25, 0.25, 0.8998]], "relaxed_in": "r²SCAN", "starting_structure": "a calculated one from the Alexandria database"}, "values": {"electron_phonon_coupling_lambda": 0.48, "lambda_by_the_element_that_moves": {"Zr": 0.08, "Ta": 0.36, "N": 0.04}, "three_lowest_branches_share_of_lambda_percent": 31, "most_strongly_coupled_share_of_the_zone_that_gives_half_of_lambda_percent": 46, "superconducting_temperature_K": 0.97, "superconducting_temperature_at_other_mu_star_K": {"0.10": 1.7, "0.16": 0.49}, "superconducting_temperature_anisotropic_K": 1.2, "superconducting_temperature_by_mcmillans_formula_K": 1.1, "superconducting_temperature_by_allen_and_dynes_formula_K": 1.1, "superconducting_gap_meV": 0.15, "gap_spread_percent": 58, "london_penetration_depth_nm": 56, "coherence_length_nm": 400, "sommerfeld_coefficient_with_phonon_enhancement_mJ_per_K2_per_mol_of_formula_units": 8.6, "states_of_both_spins_at_fermi_level_per_eV_per_atom": 0.62, "plasma_energy_eV": 4.3, "root_mean_square_fermi_speed_1e6_m_per_s": 0.41, "coupling_weighted_logarithmic_mean_phonon_energy_meV": 16, "coupling_weighted_root_mean_square_phonon_energy_meV": 23, "lambda_times_mean_square_phonon_energy_meV2": 260, "phonon_energy_below_which_half_of_lambda_lies_meV": 15, "highest_phonon_energy_meV": 71}, "ground_state": {"method": "r²SCAN", "program": "dft", "energy_above_hull_meV_per_atom": 36, "magnetic_order": "none"}, "notes_on_the_results": {"notes": ["The values aren't for the structure given, but for the one to which it relaxes again in PBEsol without spin–orbit coupling, where its volume is 2.2% smaller.", "The anisotropic transition temperature is from equations that let the gap vary over the Fermi surface, and follow the density of states away from the Fermi level. At a quarter of that temperature, the middle 90% of the states at the Fermi level have gaps of 0.12 to 0.22 meV, a spread of 58% of their mean.", "With an eighth of the points on the mesh for the Fermi surface, λ comes out 4% lower, and the transition 0.2 K lower. The full mesh's density of states is within 3% of the converged one. The phonons' own mesh wasn't refined. At q = (0, 0, 0.5), q = (0.5, 0, 0.5) and q = (0.5, 0.5, 0.5) in the reciprocal axes of the cell that is given, where a distortion would double the primitive cell, the phonons are merely interpolated, so an instability there could be missed."]}, "run_times": {"this_property": ["PBEsol single point, 2 runs (8 atoms): 5 s (72 k-points) and 5 s (726 k-points) on 4 vCPUs.", "PBEsol relaxation (8 atoms, 324 k-points, 6 steps): 8 s on 16 vCPUs (Intel Xeon).", "PBEsol relaxation (8 atoms, 726 k-points, 4 steps): 12 s on 4 vCPUs (Intel Xeon Platinum 8488C).", "PBEsol+SOC DFPT electron–phonon coupling with its ground state, Boltzmann resistivity and Eliashberg equations (8 atoms, 432 k-points, 16-point q-mesh, 8,192-point fine k- and q-mesh): 91 min on 60 vCPUs (AMD EPYC).", "Together these used 91 vCPU-hours."]}}